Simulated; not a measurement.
{"formula": "BiCuOSe", "space_group": "P4/nmm", "property": "vacancy", "of": {"defect": "Bi vacancy", "charge": 0}, "method": {"name": "r²SCAN supercell, relaxed in a fixed cell", "program": "dft", "known_error": "In 25 pure metals the vacancy's energy was 0.3 eV from the measured one on average and up to 1.1 eV off, and five vacancies other than O's in compounds with a gap were 0.2 to 1.1 eV too low; no alloy or metallic compound was checked, and of magnetic compounds only two oxides, whose O vacancies were 0.3 and 0.9 eV too high."}, "notes": ["It is in a supercell of 64 atoms that repeats every 11.1 Å.", "In the compound the chemical potential of Bi is at most its element's, and wherever it is lower, the vacancy costs less by as much.", "Only the neutral defect was calculated, though in a crystal with a gap a charged one may cost less.", "The values leave out spin–orbit coupling.", "The remaining notes are on the crystal's structure and ground state.", "The ground state's two gaps alone don't show whether spin–orbit coupling has inverted the bands.", "r²SCAN puts Cu's and Ag's filled d levels too high, so such a compound's gap is typically 0.6 to 1.1 eV too narrow, and can close.", "With spin–orbit coupling a gap in r²SCAN is usually too narrow, unless the bands are inverted, so it needn't be nearer the real one than the gap without."], "caution": "Some of these results are doubtful; see the notes after them.", "values": {"formation_energy_with_its_atom_put_in_its_element_eV": 0.85, "the_same_with_no_atom_moved_eV": 2.76, "element_as": "rhombohedral Bi (space group R-3m)", "change_of_net_moment_muB": null}, "structure": {"origin_choice": 2, "cell": {"a": 3.916, "c": 9.035}, "sites": [["Bi", "2c", 0.25, 0.25, 0.3612], ["Cu", "2a", 0.75, 0.25, 0], ["O", "2b", 0.75, 0.25, 0.5], ["Se", "2c", 0.25, 0.25, 0.8276]], "relaxed_in": "r²SCAN", "starting_structure": "a calculated one from the Materials Project"}, "ground_state": {"method": "r²SCAN", "program": "dft", "energy_above_hull_meV_per_atom": 0, "magnetic_order": "none"}, "notes_on_the_results": {"notes": ["Relaxing moves the nearest atoms: 4 O by 0.18 Å outwards.", "It has no moment in this cell, where both spins share an odd number of electrons equally, though a lone vacancy would have at least one unpaired. The crystal's gap in r²SCAN is 0.56 eV, and the vacancy leaves 3.0 holes in the valence band or near it. Electrons or holes crowd the band of so small a cell, and an estimate of that, 0.12 eV, has been taken off the energy. Even so, the vacancy's energy can lie 0.5 eV from a lone one's.", "Many real oxides, nitrides and halides trap a hole on one or two anions beside a cation's vacancy, and a functional without exact exchange tends to spread it. So such a vacancy's empty levels may lie much deeper in the gap, and nothing here shows that it is a shallow acceptor.", "A learned potential (PET-OMat) gave DFT its first guess, and found no other low minimum by pushing the atoms around this vacancy. Three further starting structures for DFT had a new bond between two of the vacancy's anions, or one anion moved into the empty site. Those gave no clearly lower form."]}, "run_times": {"this_property": ["The learned potential PET-OMat, relaxations of a supercell with a vacancy (63 atoms, 1 defect position): 53 s on 16 vCPUs (AMD EPYC).", "r²SCAN relaxation in a fixed cell, 5 runs (2×2×2 k-mesh): from 29 s (64 atoms, 6 steps) to 2.1 min (63 atoms, 14 steps) on 16 vCPUs (AMD EPYC), summing to 4.4 min.", "r²SCAN single point, 9 runs (63 atoms): from 28 s to 69 s (both of those: 2×2×2 k-mesh, spin-polarised) on 16 vCPUs, summing to 6.8 min.", "r²SCAN single point, 2 runs: 7 s (8 atoms, 64 k-points) and 43 s (63 atoms, 2×2×2 k-mesh) on 4 vCPUs.", "r²SCAN single point (8 atoms, 256 k-points): 6 s on 4 vCPUs (Intel Xeon).", "Together these used 3.3 vCPU-hours.", "Its runs, timed or not, include those on the perfect crystal, but not any shared ones behind its element's energy."]}}